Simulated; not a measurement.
{"formula": "Ni2Ir", "space_group": "Immm", "property": "magnetic ground state among collinear orders", "method": {"name": "r²SCAN", "program": "dft", "known_error": "On metals of V to Ni other than oxides and halides in our tests, it told rightly whether a magnet has a net moment or is an antiferromagnet in 82 of 96, made strong magnets' net moments 14% too large on average, and gave moments to 13 of 22 that have no magnetic order. Its competing phases and elements may have used any of our builds. Put on one zero, their energies agreed within 0.13 meV per atom in nine of ten, but about one magnetic run in fifty ended in another state."}, "notes": ["The moments are spins alone, and a site's is that within a sphere whose radius is about 0.4 of its atom's shortest bond.", "The values with spin–orbit coupling rest on a further run, with no atom moved and the spins started along c. All the others leave it out.", "Moments that are too large can reverse the polarisation's sign, as they do in iron.", "In our tests r²SCAN made most magnetic metals' net moments too large, a few by over half. A weak moment can be several times too large, and even a large one may not be real.", "The magnetic orders were compared without spin–orbit coupling, which is strong on Ir, and can change which is lowest."], "caution": "Some of these results are doubtful; see the notes after them.", "structure": {"cell": {"a": 2.605, "b": 3.62, "c": 7.633}, "sites": [["Ni", "4i", 0, 0, 0.3331], ["Ir", "2a", 0, 0, 0]], "relaxed_in": "r²SCAN", "starting_structure": "a calculated one from the Alexandria database"}, "values": {"magnetic_order": "ferromagnetic", "kind_of_order_is_decided_in_this_method": true, "net_moment_μB_per_formula_unit": 2.43, "magnetisation_T": 0.79, "site_moments_μB": {"Ni": 0.86, "Ir": 0.82}, "spin_polarisation_at_fermi_level_percent": -24, "with_spin_orbit": {"sizes_of_spin_moments_μB": {"Ni": 0.81, "Ir": 0.73}, "net_spin_moment_μB_per_formula_unit": 2.26}, "without_it_on_the_same_k_points": {"sizes_of_spin_moments_μB": {"Ni": 0.86, "Ir": 0.82}, "net_spin_moment_μB_per_formula_unit": 2.43}, "list_of_orders": [{"order": "parallel spins", "energy_meV_per_magnetic_atom": 0}, {"order": "spins opposed in none of the Ni–Ni pairs at 2.55 Å and half at 2.57 Å (0.4 μB on Ni and 0.1 μB on Ir)", "energy_meV_per_magnetic_atom": 58}, {"order": "spins opposed in all of the Ir–Ni pairs at 2.54 Å, none of the Ni–Ni pairs at 2.55 Å, all at 2.57 Å and none of the Ir–Ni pairs at 2.57 Å (0.5 μB on Ni and 0.3 μB on Ir)", "energy_meV_per_magnetic_atom": 60}]}, "ground_state": {"method": "r²SCAN", "program": "dft", "energy_above_hull_meV_per_atom": 33}, "notes_on_the_results": {"notes": ["By their coarse meshes of k-points, the list's energies can be several meV off.", "The polarisation is averaged over about 0.1 eV, and is negative since it favours the minority spin.", "This is the lowest state found from 13 collinear starts. The list's distances and energies, per Ni or Ir atom, are from rougher runs with fewer k-points, on the structure relaxed from parallel spins. With the two compared states relaxed and with the full k-points, the best other state (spins opposed in none of the Ir–Ni pairs at 2.54 Å, none of Ni–Ni at 2.55 Å, half at 2.57 Å and half of Ir–Ni at 2.57 Å) lies 55 meV per Ni or Ir atom higher. The list leaves out further states, from +60 up.", "The best other state has relaxed into a structure that differs from the ground state's by a strain of up to 1.9%. A start with parallel spins that is relaxed from there reaches no clearly lower form."]}}